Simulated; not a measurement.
{"material": "β-AlGaO₃/β-Al₁.₅Ga₀.₅O₃ on β-AlGaO₃(001)", "family": "junctions of β-Ga₂O₃'s alloys", "design": {"substrate": "beta-AlGaO3", "face": "001", "first": "beta-AlGaO3", "second": "beta-Al1.5Ga0.5O3"}, "junction": "β-AlGaO₃/β-Al₁.₅Ga₀.₅O₃ on β-AlGaO₃(001)", "structure": "β-gallia", "substrate": "β-AlGaO₃", "face": "(001)", "method": {"program": "dft", "version": "0.2.0 for most permittivities and relaxations of superlattices", "settings": "PAW at 520 eV. Each layer is relaxed in r²SCAN as a strained bulk crystal. Its band edges are those of a dielectric-dependent hybrid, which is PBE0 with its share of exact exchange set once to the inverse of the layer's electronic permittivity in r²SCAN. r²SCAN adds the shifts from a finer k-mesh and from spin–orbit coupling. The potentials at the atoms of an r²SCAN superlattice line up the two layers, whose middles are held while the interfaces relax, and the barriers are the mean of its two interfaces'."}, "check_against_measurements": {"summary": "The barrier for electrons was compared with 10 measured junctions of β-(Al,Ga)₂O₃ on β-Ga₂O₃ (Bhuiyan et al., 2020, 2021 and 2023; Wakabayashi et al., 2018), each a valence offset from photoemission plus measured gaps, with up to 52% Al, which was rounded to eighths. Its mean error was 0.07 eV in a value and 0.12 eV in a change between two junctions, but nine of the ten come from one laboratory and are uncertain by 0.15 to 0.2 eV, and four are on (100), which isn't offered here since its calculated value depends by up to 0.2 eV on where the alloy's cell is cut. The barrier for holes, on which the type of alignment rests, failed its check, and the face's effect, alloys with In or more Al, other substrates and the gaps are unchecked.", "properties": {"barrier for electrons": {"bar": "met", "least_change_taken_as_resolved": "0.2 eV"}}, "failed": {"barrier for holes": "an error in a change of 0.133 eV, against a bar of 0.06 and 0.125 for predicting no change"}}, "warnings": "An alloy is one small ordered cell, the interfaces are undoped, and the atoms don't vibrate. Whether a layer could be grown, or would relax its strain, separate or take another structure, is untested.", "definitions": "The barrier for electrons is the second layer's conduction edge less the first's, and that for holes is the first's valence edge less the second's. Of the four methods, the last is the result, and the only one that the check against measurements speaks of. The substrate only sets the lattice in the plane. Strain is positive under tension, against a lattice that in an alloy is interpolated linearly between calculated ones.", "barriers_from_the_first_layer_into_the_second_eV": {"r²SCAN": {"electrons": 0.347, "holes": 0.043}, "HSE06": {"electrons": 0.316, "holes": 0.055}, "dielectric-dependent hybrid": {"electrons": 0.38, "holes": 0.181}, "that hybrid with spin–orbit coupling": {"electrons": 0.38, "holes": 0.181}}, "calculated_alignment": "straddling (type I)", "layers": [{"material": "β-AlGaO₃", "is_an_ordered_model_of_an_alloy": true, "strains_along_the_cell_vectors_in_the_plane_percent": [0.0, 0.0], "principal_strains_in_the_plane_percent": [0.0, 0.0], "strain_along_the_growth_percent": -0.18, "mean_bonds_A": {"Al–O": 1.931, "Ga–O in tetrahedra": 1.842}, "electronic_permittivity_r2scan": 3.34, "share_of_exact_exchange": 0.299, "orbitals_of_the_edges_r2scan": {"valence": {"O 2p": 0.982, "Ga 4p": 0.007}, "conduction": {"O 2s": 0.309, "O 2p": 0.058, "Al 3s": 0.198, "Ga 4s": 0.426, "Ga 4p": 0.008}}, "gap_eV": {"r²SCAN": 3.946, "HSE06": 5.096, "dielectric-dependent hybrid": 6.348, "that hybrid with spin–orbit coupling": 6.349}, "structure_before_relaxing_A": {"symbols": ["O", "O", "O", "O", "O", "O", "O", "O", "O", "O", "O", "O", "Al", "Al", "Al", "Al", "Ga", "Ga", "Ga", "Ga"], "cell": [[12.031, 0.0, 0.0], [0.0, 2.974, 0.0], [-1.37547, 0.0, 5.545978]], "positions": [[1.833813, 0.0, 0.610058], [7.849313, 1.487, 0.610058], [5.61388, 0.0, 1.425316], [11.62938, 1.487, 1.425316], [9.348556, 0.0, 2.423593], [3.333056, 1.487, 2.423593], [1.306973, 0.0, 3.122386], [7.322473, 1.487, 3.122386], [5.04165, 0.0, 4.120662], [-0.97385, 1.487, 4.120662], [8.821716, 0.0, 4.935921], [2.806216, 1.487, 4.935921], [7.508562, 0.0, 1.741437], [1.493062, 1.487, 1.741437], [3.146967, 0.0, 3.804541], [9.162467, 1.487, 3.804541], [10.666239, 0.0, 1.136926], [4.650739, 1.487, 1.136926], [-0.010709, 0.0, 4.409053], [6.004791, 1.487, 4.409053]]}, "structure_after_relaxing_A": {"symbols": ["O", "O", "O", "O", "O", "O", "O", "O", "O", "O", "O", "O", "Al", "Al", "Al", "Al", "Ga", "Ga", "Ga", "Ga"], "cell": [[12.031, 0.0, 0.0], [0.0, 2.974, 0.0], [-1.41516, 0.0, 5.535791]], "positions": [[1.809234, -0.0, 0.648002], [7.824734, 1.487, 0.648002], [5.663588, -0.0, 1.438131], [11.679088, 1.487, 1.438131], [9.301031, -0.0, 2.425845], [3.285531, 1.487, 2.425845], [1.314809, -0.0, 3.109946], [7.330309, 1.487, 3.109946], [4.952252, -0.0, 4.09766], [-1.063248, 1.487, 4.09766], [8.806607, -0.0, 4.887789], [2.791107, 1.487, 4.887789], [7.492344, -0.0, 1.759351], [1.476844, 1.487, 1.759351], [3.123496, -0.0, 3.77644], [9.138996, 1.487, 3.77644], [10.650722, -0.0, 1.130637], [4.635222, 1.487, 1.130637], [-0.034882, -0.0, 4.405154], [5.980618, 1.487, 4.405154]]}}, {"material": "β-Al₁.₅Ga₀.₅O₃", "is_an_ordered_model_of_an_alloy": true, "strains_along_the_cell_vectors_in_the_plane_percent": [0.94, 1.09], "principal_strains_in_the_plane_percent": [0.94, 1.09], "strain_along_the_growth_percent": -0.62, "mean_bonds_A": {"Al–O": 1.939, "Al–O in tetrahedra": 1.777, "Ga–O in tetrahedra": 1.843}, "electronic_permittivity_r2scan": 3.16, "share_of_exact_exchange": 0.316, "orbitals_of_the_edges_r2scan": {"valence": {"O 2p": 0.98, "Al 3p": 0.01}, "conduction": {"O 2s": 0.3, "O 2p": 0.084, "Al 3s": 0.263, "Al 3p": 0.015, "Ga 4s": 0.336}}, "gap_eV": {"r²SCAN": 4.336, "HSE06": 5.466, "dielectric-dependent hybrid": 6.909, "that hybrid with spin–orbit coupling": 6.909}, "structure_before_relaxing_A": {"symbols": ["O", "O", "O", "O", "O", "O", "O", "O", "O", "O", "O", "O", "Al", "Al", "Al", "Al", "Al", "Ga", "Al", "Ga"], "cell": [[12.031, 0.0, 0.0], [0.0, 2.974, 0.0], [-1.361651, 0.0, 5.465754]], "positions": [[1.835333, 0.0, 0.601233], [7.850833, 1.487, 0.601233], [5.617432, 0.0, 1.404699], [11.632932, 1.487, 1.404699], [9.354596, 0.0, 2.388534], [3.339096, 1.487, 2.388534], [1.314754, 0.0, 3.077219], [7.330254, 1.487, 3.077219], [5.051917, 0.0, 4.061055], [-0.963583, 1.487, 4.061055], [8.834016, 0.0, 4.864521], [2.818516, 1.487, 4.864521], [7.512902, 0.0, 1.716247], [1.497402, 1.487, 1.716247], [3.156447, 0.0, 3.749507], [9.171947, 1.487, 3.749507], [10.669072, 0.0, 1.120479], [4.653572, 1.487, 1.120479], [0.000278, 0.0, 4.345274], [6.015778, 1.487, 4.345274]]}, "structure_after_relaxing_A": {"symbols": ["O", "O", "O", "O", "O", "O", "O", "O", "O", "O", "O", "O", "Al", "Al", "Al", "Al", "Al", "Ga", "Al", "Ga"], "cell": [[12.031, 0.0, 0.0], [0.0, 2.974, 0.0], [-1.395696, 0.0, 5.464611]], "positions": [[1.722427, -0.0, 0.595255], [7.842349, 1.487, 0.630036], [5.691074, 0.0, 1.434092], [11.601504, 1.487, 1.407299], [9.372116, -0.0, 2.366756], [3.250734, 1.487, 2.37423], [1.263188, 0.0, 3.097855], [7.38457, 1.487, 3.090381], [4.94423, -0.0, 4.030519], [-0.9662, 1.487, 4.057312], [8.912877, 0.0, 4.869356], [2.792955, 1.487, 4.834575], [7.53922, 0.0, 1.743433], [1.423049, 1.487, 1.715823], [3.096084, -0.0, 3.721178], [9.212255, 1.487, 3.748788], [10.683268, 0.0, 1.124776], [4.654395, 1.487, 1.134556], [-0.047964, -0.0, 4.339835], [5.980909, 1.487, 4.330055]]}}], "superlattice": {"thicknesses_A": {"β-Al₁.₅Ga₀.₅O₃": 13.7, "β-AlGaO₃": 13.8}, "atoms_held": [1, 4, 7, 10, 13, 16, 19, 21, 23, 25, 26, 28, 31, 34, 37, 39, 41, 44, 46, 48, 51, 53, 54, 56, 58, 60, 63, 66, 69, 72, 75, 78, 80, 82, 85, 88, 91, 93, 95, 98], "structure_before_relaxing_A": {"symbols": ["O", "O", "O", "O", "O", "O", "O", "O", "O", "O", "O", "O", "O", "O", "O", "O", "O", "O", "O", "O", "O", "O", "O", "O", "O", "O", "O", "O", "O", "O", "Al", "Al", "Al", "Al", "Al", "Al", "Al", "Al", "Al", "Al", "Al", "Al", "Al", "Ga", "Ga", "Ga", "Al", "Al", "Ga", "Ga", "O", "O", "O", "O", "O", "O", "O", "O", "O", "O", "O", "O", "O", "O", "O", "O", "O", "O", "O", "O", "O", "O", "O", "O", "O", "O", "O", "O", "O", "O", "Al", "Al", "Al", "Al", "Al", "Al", "Al", "Al", "Al", "Al", "Ga", "Ga", "Ga", "Ga", "Ga", "Ga", "Ga", "Ga", "Ga", "Ga"], "cell": [[12.031, 0.0, 0.0], [0.0, 2.974, 0.0], [5.00386, 0.0, 27.501005]], "positions": [[1.722427, 0.0, 0.595255], [12.357731, 0.0, 6.059866], [10.962035, 0.0, 11.524477], [7.842349, 1.487, 0.630036], [6.446653, 1.487, 6.094647], [5.050957, 1.487, 11.559258], [5.691074, 0.0, 1.434092], [4.295378, 0.0, 6.898703], [2.899682, 0.0, 12.363314], [11.601504, 1.487, 1.407299], [10.205808, 1.487, 6.87191], [8.810112, 1.487, 12.336521], [9.372116, 0.0, 2.366756], [7.97642, 0.0, 7.831367], [6.580724, 0.0, 13.295978], [3.250734, 1.487, 2.37423], [1.855038, 1.487, 7.838841], [12.490342, 1.487, 13.303452], [1.263188, 0.0, 3.097855], [11.898492, 0.0, 8.562466], [7.38457, 1.487, 3.090381], [5.988874, 1.487, 8.554992], [4.94423, 0.0, 4.030519], [3.548534, 0.0, 9.49513], [11.0648, 1.487, 4.057312], [9.669104, 1.487, 9.521923], [8.912877, 0.0, 4.869356], [7.517181, 0.0, 10.333967], [2.792955, 1.487, 4.834575], [13.428259, 1.487, 10.299186], [7.53922, 0.0, 1.743433], [6.143524, 0.0, 7.208044], [4.747828, 0.0, 12.672655], [1.423049, 1.487, 1.715823], [12.058353, 1.487, 7.180434], [10.662657, 1.487, 12.645045], [3.096084, 0.0, 3.721178], [1.700388, 0.0, 9.185789], [9.212255, 1.487, 3.748788], [7.816559, 1.487, 9.213399], [10.683268, 0.0, 1.124776], [9.287572, 0.0, 6.589387], [7.891876, 0.0, 12.053998], [4.654395, 1.487, 1.134556], [3.258699, 1.487, 6.599167], [13.894003, 1.487, 12.063778], [11.983036, 0.0, 4.339835], [10.58734, 0.0, 9.804446], [5.980909, 1.487, 4.330055], [4.585213, 1.487, 9.794666], [9.643414, 0.0, 17.077425], [8.228254, 0.0, 22.613216], [3.627914, 1.487, 17.077425], [14.243754, 1.487, 22.613216], [13.497768, 0.0, 17.867554], [12.082608, 0.0, 23.403345], [7.482268, 1.487, 17.867554], [6.067108, 1.487, 23.403345], [5.104211, 0.0, 18.855268], [15.720051, 0.0, 24.391059], [11.119711, 1.487, 18.855268], [9.704551, 1.487, 24.391059], [10.564149, 0.0, 14.003578], [9.148989, 0.0, 19.539369], [7.733829, 0.0, 25.07516], [4.548649, 1.487, 14.003578], [15.164489, 1.487, 19.539369], [13.749329, 1.487, 25.07516], [14.201592, 0.0, 14.991292], [12.786432, 0.0, 20.527083], [11.371272, 0.0, 26.062874], [8.186092, 1.487, 14.991292], [6.770932, 1.487, 20.527083], [5.355772, 1.487, 26.062874], [6.024947, 0.0, 15.781421], [4.609787, 0.0, 21.317212], [15.225627, 0.0, 26.853003], [12.040447, 1.487, 15.781421], [10.625287, 1.487, 21.317212], [9.210127, 1.487, 26.853003], [15.326524, 0.0, 18.188774], [13.911364, 0.0, 23.724565], [9.311024, 1.487, 18.188774], [7.895864, 1.487, 23.724565], [12.372836, 0.0, 14.670072], [10.957676, 0.0, 20.205863], [9.542516, 0.0, 25.741654], [6.357336, 1.487, 14.670072], [4.942176, 1.487, 20.205863], [15.558016, 1.487, 25.741654], [6.453902, 0.0, 17.56006], [5.038742, 0.0, 23.095851], [12.469402, 1.487, 17.56006], [11.054242, 1.487, 23.095851], [9.214458, 0.0, 15.298786], [7.799298, 0.0, 20.834577], [6.384138, 0.0, 26.370368], [3.198958, 1.487, 15.298786], [13.814798, 1.487, 20.834577], [12.399638, 1.487, 26.370368]]}, "structure_after_relaxing_A": {"symbols": ["O", "O", "O", "O", "O", "O", "O", "O", "O", "O", "O", "O", "O", "O", "O", "O", "O", "O", "O", "O", "O", "O", "O", "O", "O", "O", "O", "O", "O", "O", "Al", "Al", "Al", "Al", "Al", "Al", "Al", "Al", "Al", "Al", "Al", "Al", "Al", "Ga", "Ga", "Ga", "Al", "Al", "Ga", "Ga", "O", "O", "O", "O", "O", "O", "O", "O", "O", "O", "O", "O", "O", "O", "O", "O", "O", "O", "O", "O", "O", "O", "O", "O", "O", "O", "O", "O", "O", "O", "Al", "Al", "Al", "Al", "Al", "Al", "Al", "Al", "Al", "Al", "Ga", "Ga", "Ga", "Ga", "Ga", "Ga", "Ga", "Ga", "Ga", "Ga"], "cell": [[12.031, 0.0, 0.0], [0.0, 2.974, 0.0], [5.00386, 0.0, 27.501005]], "positions": [[1.752818, 0.0, 0.634557], [12.357731, 0.0, 6.059866], [10.971884, 0.0, 11.517341], [7.838348, 1.487, 0.625316], [6.446653, 1.487, 6.094647], [5.042783, 1.487, 11.556173], [5.683246, 0.0, 1.42518], [4.295378, 0.0, 6.898703], [2.893084, -0.0, 12.359284], [11.601408, 1.487, 1.381969], [10.205808, 1.487, 6.87191], [8.8133, 1.487, 12.356735], [9.371772, -0.0, 2.361827], [7.97642, 0.0, 7.831367], [6.560465, 0.0, 13.292072], [3.256379, 1.487, 2.382522], [1.855038, 1.487, 7.838841], [12.507658, 1.487, 13.311757], [1.261717, 0.0, 3.100783], [11.898492, 0.0, 8.562466], [7.381806, 1.487, 3.086026], [5.988874, 1.487, 8.554992], [4.946892, 0.0, 4.033387], [3.548534, 0.0, 9.49513], [11.066872, 1.487, 4.050256], [9.669104, 1.487, 9.521923], [8.912877, 0.0, 4.869356], [7.523174, 0.0, 10.340615], [2.792955, 1.487, 4.834575], [13.42731, 1.487, 10.296794], [7.533663, 0.0, 1.737158], [6.143524, 0.0, 7.208044], [4.731048, -0.0, 12.664676], [1.420033, 1.487, 1.734503], [12.058353, 1.487, 7.180434], [10.677105, 1.487, 12.638533], [3.103938, 0.0, 3.721527], [1.700388, 0.0, 9.185789], [9.211222, 1.487, 3.743691], [7.816559, 1.487, 9.213399], [10.672344, -0.0, 1.104612], [9.287572, 0.0, 6.589387], [7.891575, 0.0, 12.066181], [4.64594, 1.487, 1.120966], [3.258699, 1.487, 6.599167], [13.893659, 1.487, 12.060841], [11.983036, 0.0, 4.339835], [10.58724, 0.0, 9.800456], [5.980909, 1.487, 4.330055], [4.583845, 1.487, 9.792017], [9.64951, 0.0, 17.08398], [8.228254, 0.0, 22.613216], [3.626539, 1.487, 17.07482], [14.243754, 1.487, 22.613216], [13.497768, 0.0, 17.867554], [12.085324, -0.0, 23.406769], [7.482268, 1.487, 17.867554], [6.069883, 1.487, 23.393847], [5.104211, 0.0, 18.855268], [15.718534, 0.0, 24.393367], [11.119711, 1.487, 18.855268], [9.702443, 1.487, 24.387184], [10.542848, 0.0, 13.998007], [9.148989, 0.0, 19.539369], [7.733984, 0.0, 25.069008], [4.565335, 1.487, 14.010883], [15.164489, 1.487, 19.539369], [13.754922, 1.487, 25.084936], [14.19448, -0.0, 14.987098], [12.786432, 0.0, 20.527083], [11.362295, -0.0, 26.055099], [8.188854, 1.487, 15.014074], [6.770932, 1.487, 20.527083], [5.357822, 1.487, 26.031707], [6.033751, 0.0, 15.774404], [4.609787, 0.0, 21.317212], [15.263588, -0.0, 26.892362], [12.030795, 1.487, 15.778303], [10.625287, 1.487, 21.317212], [9.204413, 1.487, 26.848639], [15.326524, 0.0, 18.188774], [13.919243, 0.0, 23.725165], [9.311024, 1.487, 18.188774], [7.895106, 1.487, 23.718932], [12.355657, 0.0, 14.661512], [10.957676, 0.0, 20.205863], [9.536104, 0.0, 25.735238], [6.372022, 1.487, 14.664156], [4.942176, 1.487, 20.205863], [15.556887, 1.487, 25.760383], [6.453964, -0.0, 17.556079], [5.038742, 0.0, 23.095851], [12.467899, 1.487, 17.557296], [11.054242, 1.487, 23.095851], [9.215259, 0.0, 15.310678], [7.799298, 0.0, 20.834577], [6.374092, 0.0, 26.347958], [3.197993, 1.487, 15.295598], [13.814798, 1.487, 20.834577], [12.389888, 1.487, 26.356848]]}}, "run_times": ["r²SCAN relaxation of a strained layer in the DFT code, 2 runs (20 atoms): 17 to 29 s each on 16 vCPUs (AMD EPYC, Intel Xeon).", "r²SCAN bands and permittivity of a strained layer in the DFT code, 2 runs (20 atoms): 56 to 99 s each on 16 vCPUs (AMD EPYC).", "r²SCAN, HSE06, dielectric-dependent hybrid and spin–orbit levels of a strained layer in the DFT code, 2 runs (20 atoms): 45 to 83 s each on 16 vCPUs (AMD EPYC, Intel Xeon).", "r²SCAN relaxation of the superlattice (100 atoms): 77 s on 16 vCPUs (AMD EPYC)."]}